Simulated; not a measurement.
{"formula": "Ta2Ir2In", "space_group": "P4/mbm", "property": "plasma frequency and Fermi velocity", "method": {"name": "r²SCAN", "program": "The DFT code and BoltzTraP2 26.3.1", "known_error": "In our tests on 28 metals, its plasma frequencies missed the measured ones by 13% in the median and were mostly too high, most of all in the magnets Fe and FeSn, at 1.7 and 2.6 times the measured."}, "notes": ["BoltzTraP2 interpolated the bands from 309 irreducible k-points. The sums over the Fermi surface are at 300 K, without spin–orbit coupling. The plasma frequency is Drude's, unscreened. All electrons are taken to have one mean free path λ, which isn't calculated. Correlations that make electrons heavier are left out."], "structure": {"cell": {"a": 7.726, "c": 2.925}, "sites": [["Ta", "4g", 0.1611, 0.6611, 0], ["Ir", "4h", 0.369, 0.869, 0.5], ["In", "2b", 0, 0, 0.5]], "relaxed_in": "r²SCAN", "starting_structure": "a calculated one from the Alexandria database"}, "values": {"plasma_frequency_eV": 3.68, "rms_fermi_velocity_1e5_m_per_s": 4.4, "resistivity_times_mean_free_path_1e-16_ohm_m2": 17.1, "lowest_plasma_frequency_eV": 3.34, "highest_plasma_frequency_eV": 4.27, "resistivity_times_mean_free_path_along_best_axis_1e-16_ohm_m2": 13.0, "resistivity_times_mean_free_path_along_worst_axis_1e-16_ohm_m2": 20.2}, "ground_state": {"method": "r²SCAN", "program": "dft", "energy_above_hull_meV_per_atom": 46, "magnetic_order": "none"}, "notes_on_the_results": {"notes": ["The plasma frequency is 3.34 eV in the ab plane and 4.27 along c, with a root mean square of 3.68. On their own k-mesh, these sums have 0.47 states per eV and atom at the Fermi level.", "The resistivity times λ is 20.2 × 10⁻¹⁶ Ω m² in the ab plane and 13.0 along c, with a harmonic mean of 17.1."]}, "run_times": {"this_property": ["r²SCAN single point with band energies (10 atoms, 252 k-points, bands at 54 k-points): 13 s on 4 vCPUs (AMD EPYC).", "r²SCAN single point with band energies, 4 runs (10 atoms, 252 k-points): from 8 s (bands at 130 k-points) to 15 s (bands at 320 k-points) on 16 vCPUs (AMD EPYC), summing to 45 s.", "BoltzTraP2, band interpolation and Boltzmann transport, 3 runs (10 atoms, 6 bands): from 3 s (54 irreducible k-points) to 5 s (309 irreducible k-points) on 4 vCPUs (Intel Xeon), summing to 12 s.", "Together these used 14 vCPU-minutes."]}}